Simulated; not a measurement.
{"formula": "Zn2Ga5", "space_group": "R-3m", "property": "orbital make-up of the electronic states", "method": {"name": "r²SCAN, with Löwdin's projections of the states", "program": "our DFT code", "known_error": "In our tests on 61 crystals, our DFT code and VASP agreed within 0.05 eV on a centre and 1 point on a share nine times in ten, but another choice of orbitals often changes a share by 10 to 60% of itself, and typically moves a centre by 0.1 eV, or by 0.3 for an early metal's d and 0.7 for a metal's p."}, "notes": ["Our DFT code projects the states on free atoms' orbitals, made orthogonal by Löwdin's method, and our own script averages over energy, so counts and shares are approximate.", "A shell's centre is the mean energy of the middle 80% of its filled states, over all its element's atoms, and its marks are the means around their 10% and 90% points. Its count includes its share of the bonds, so a formally empty shell has one too.", "In our tests against measurement (in arXiv:1505.05245 and arXiv:2007.11150), r²SCAN put the d states of Zn and Cd 1.6 to 3.2 eV too high.", "Energies are from the Fermi level, and states are counted down to −17 eV. A shell may have gaps between its marks, so its centre is a mean and needn't be a level. Weight in a distant band can pull a mark far out, and the centre too.", "Densities of states are of both spins, and are converged to about 5%, except beside narrow peaks and in dips. Those at the Fermi level are averaged over about 0.1 eV, so beside a steep edge they take in its tail.", "The rest of the states lies in shells that aren't named, such as most elements' outer s, or in no orbital, as between the atoms. Most metals' empty p shells aren't projected on, so their neighbours' counts and shares take in part of that weight."], "caution": "The crystal's structure or ground state is in some doubt; see the notes after the results.", "values": {"filled_shells": {"Zn 3d": {"electrons_per_atom": 9.9, "centre_eV": -7.88, "lower_mark_eV": -8.4, "upper_mark_eV": -7.4}, "Ga 4s": {"electrons_per_atom": 1.3, "centre_eV": -5.82, "lower_mark_eV": -9.7, "upper_mark_eV": -1.6}, "Ga 4p": {"electrons_per_atom": 2.1, "centre_eV": -3.75, "lower_mark_eV": -8.7, "upper_mark_eV": -0.6}}, "states_at_the_fermi_level_per_eV_per_atom": 0.34, "mean_states_per_eV_per_atom_in_ranges_from_the_fermi_level": {"−1.5 to 0 eV": 0.36, "−0.3 to 0 eV": 0.37, "0 to 0.3 eV": 0.33, "0 to 1.5 eV": 0.33}, "shares_at_the_fermi_level_percent": {"Ga 4p": 69, "Ga 4s": 17, "Zn 3d": 1, "the rest": 13}, "states_at_the_fermi_level_per_eV_per_atom_of_its_element": {"Zn 3d": 0.01, "Ga 4s": 0.08, "Ga 4p": 0.33}}, "structure": {"cell": {"a": 4.061, "c": 26.474}, "sites": [["Zn", "6c", 0, 0, 0.1835], ["Ga", "3a", 0, 0, 0], ["Ga", "6c", 0, 0, 0.284], ["Ga", "6c", 0, 0, 0.4393]], "relaxed_in": "r²SCAN", "starting_structure": "a calculated one from the Alexandria database"}, "ground_state": {"method": "r²SCAN", "program": "our DFT code", "energy_above_hull_meV_per_atom": 105, "magnetic_order": "none"}, "notes_on_the_results": {"notes": ["Within 1.5 eV of the Fermi level the density of states, per eV and atom and averaged over about 0.1 eV, is highest (0.39) at −1.45 eV. Within 1.5 eV of the Fermi level it is lowest (0.31) at +1.20 eV.", "The remaining notes are on the crystal's structure and ground state.", "The crystal's relaxation moved far from the starting structure.", "Another structure of this formula, one built by analogy with a form of Mg₂Ga₅, in space group I4/mmm, lies 25 meV per atom below the crystal."]}, "run_times": {"this_property": ["Our DFT code, r²SCAN single point with density of states (7 atoms, 10×10×10 k-mesh, 19×19×19 k-mesh for the density of states): 31 s on 16 vCPUs (Intel Xeon)."]}}